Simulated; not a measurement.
{"title": "The residual resistivity of Al3Sc (L12) with H between the sites (begun at the place that a DFT search chose), 5.8 for each 100 of all its sites", "composition, at.%": {"Sc": 23.6, "Al": 70.9, "H": 5.5}, "the perfect crystal": "Al3Sc (L12), Pm-3m (221)", "series": ["The residual resistivity of Al3Sc (L12) with H between the sites (begun at the place that a DFT search chose)", "The residual resistivity of Al3Sc (L12) with defects, about 6 for each 100 of all the crystal's sites", "The residual resistivity of conductors with H between the sites, about 6 for each 100 of all the crystal's sites"], "method": "The Kubo–Greenwood formula, summed by our own script on the levels and velocities of plane-wave PAW DFT in VASP 6.6.1, in r²SCAN, PBEsol and LDA, all on structures that PBEsol relaxed at 400 eV on 2×2×2 k-points. Each method has one self-consistent run on each cell, on 8 other inequivalent k-points, at 400 eV, with a Gaussian smearing of 0.1 eV and the PBE PAW datasets H, Al and Sc_sv. The runs have no spin, and no moments were tried. A periodic cell conducts perfectly by itself, so each one's conductivity, as a mean over directions, was summed with an added scattering rate η of 0.1 to 0.5 eV (a Lorentzian's half width), and fitted to 1/(ρ + aη) + cη. The result is the cells' mean ρ, and the extrapolation is our own. The atoms are at rest, so it leaves out phonons, as well as grain boundaries, surfaces, spin–orbit coupling and localisation beyond the cell.", "structures found by": "Three supercells of different shapes each had 52 Sc and 156 Al sites. In each, 12 H atoms were put at random, but at least 2.1 Å apart, on images of one place. That place is the lowest that our other runs' first search by DFT found for a lone one, as the learned potential PET-MAD then relaxed it. The potential's own search chose another. Each cell was shaken and relaxed on PET-MAD, and PBEsol then relaxed its atoms and its cell. The disorder is frozen in, and wasn't annealed. We didn't calculate whether the crystal would hold so much, or would hold it in this form, so a real film may instead have other defects, clusters or a second phase.", "our tests": "We compared about 680 of our results with about 3 defects for each 100 sites, in PBEsol, with the dilute limit by another method and program, which they needn't match exactly. In hosts with ample carriers, about 530 defects with no spin gave a median of 0.99 times that limit, with four fifths between 0.78 and 1.22 times, and all between 0.3 and 2.5. Another 70 weak scatterers, whose limit is under 5 µΩ·cm, gave 0.8 to 2.3 times, and 34 that were run with spin 0.2 to 1.9. In semimetals and other hosts with few carriers, 46 gave 0.1 to 3.3 times. That leaves out the cases that we call unresolved and ten whose guests lay in another place, and no larger amount was compared. The functionals share these errors, so their spread is no bound on them.", "lab check": "This method narrowly passed its lab check on crystals. r²SCAN (or PBEsol, for three with moments) was off by a factor of 1.32 on average, where our limit for passing is 1.35, against the measured residual resistivities of 21 crystals with 2 to 26% of vacancies or solutes. It gave 0.6 to 1.3 times the measured value, but 3.5 times for one nitride whose perfect crystal is unstable. It put in the right order all ten pairs that differ only in amount, and whose measured values differ by over 20%. None had interstitials or exchanged atoms, and none was of NiAl, TiN, Ru, Mo, Rh or Ir.", "doubts": ["Some of these results are doubtful; see the notes after them."], "results": {"r²SCAN": {"the residual resistivity, in µΩ·cm": 10.4, "the same from each cell alone, µΩ·cm": [10.9, 10.7, 9.5], "the same from η of 0.2 to 0.6 eV, µΩ·cm": 12.5, "the same for the perfect crystal, which should give zero, µΩ·cm": 0.2, "states at the Fermi level, per eV and atom": 0.3, "the perfect crystal's states there": 0.29}, "PBEsol": {"the residual resistivity, in µΩ·cm": 10.1, "the same from each cell alone, µΩ·cm": [10.7, 10.5, 9.2], "the same from η of 0.2 to 0.6 eV, µΩ·cm": 12.4, "the same for the perfect crystal, which should give zero, µΩ·cm": 0.3, "states at the Fermi level, per eV and atom": 0.34, "the perfect crystal's states there": 0.31}, "LDA": {"the residual resistivity, in µΩ·cm": 10, "the same from each cell alone, µΩ·cm": [10.5, 10.4, 9.0], "the same from η of 0.2 to 0.6 eV, µΩ·cm": 12.3, "the same for the perfect crystal, which should give zero, µΩ·cm": 0.3, "states at the Fermi level, per eV and atom": 0.34, "the perfect crystal's states there": 0.31}}, "the methods' range, as % of their mean": 4, "the resistivity over the number of defects for each 100 of all the sites, µΩ·cm": {"r²SCAN": 1.8, "PBEsol": 1.8, "LDA": 1.7}, "each element's rough share of the states at the Fermi level within the atoms' spheres, in r²SCAN, %": {"Sc": 67, "Al": 33, "H": 0}, "cells with as many guests that began elsewhere (each has its own random arrangements)": {"begun at the place that a learned potential chose": {"r²SCAN": {"their mean energy over these cells', eV for each guest": -0.02, "the residual resistivity, in µΩ·cm": 22.4}, "PBEsol": {"their mean energy over these cells', eV for each guest": 0.04, "the residual resistivity, in µΩ·cm": 20.8}, "LDA": {"their mean energy over these cells', eV for each guest": 0.05, "the residual resistivity, in µΩ·cm": 20.4}}}, "the relaxed cells, in PBEsol": {"density, g/cm³": 3.07, "the perfect crystal's density, g/cm³": 3.09, "swelling over the perfect crystal with as many sites, % by volume (unsure by 0.5 points or more)": 0.7, "a guest's mean number of host atoms within 1.25 times its distance from the second nearest": {"Al": 2.1, "Sc": 2.0}, "the largest principal strain of any cell against the perfect crystal, at equal volumes, % (unsure by up to 2 points)": 0.1, "rms move of the atoms from their sites, Å": 0.06, "shortest and typical distance from an atom of the first element to the nearest of the second, Å": {"H–H": [2.46, 3.86], "H–Sc": [2.02, 2.04], "H–Al": [1.81, 1.85], "Sc–Sc": [3.95, 4.06], "Sc–Al": [2.73, 2.83], "Al–Al": [2.76, 2.85]}}, "the first cell": {"vectors, Å": [[0.003, 8.166, -12.26], [-0.002, 12.246, 8.172], [16.323, 0.0, -0.003]], "atoms, Å": [["H", 8.51, 18.4, -4.42], ["H", 12.46, 6.12, -4.08], ["H", 8.51, 11.91, 2.04], ["H", 12.0, 6.11, -0.13], ["H", 12.59, 8.5, -10.21], ["H", 0.31, 18.38, -4.39], ["H", 8.41, 6.13, -4.41], ["H", 16.08, 6.11, 0.3], ["H", 15.99, 7.81, -2.04], ["H", 6.13, 12.58, -3.71], ["H", 6.11, 7.79, 4.44], ["H", 14.28, 8.47, 3.76], ["Al", 0.01, 10.22, -10.22], ["Al", 2.05, 8.17, -10.21], ["Al", 2.04, 2.04, 0.0], ["Al", 0.1, 6.0, -2.1], ["Al", 2.07, 4.04, -2.05], ["Al", 2.06, 6.12, -4.1], ["Al", 0.04, 6.11, 2.16], ["Al", 2.05, 4.07, 2.05], ["Al", 2.11, 6.11, -0.02], ["Al", 0.01, 10.21, -6.11], ["Al", 2.05, 8.17, -6.12], ["Al", 2.05, 10.21, -8.16], ["Al", 0.02, 10.26, -2.04], ["Al", 2.1, 8.17, -2.04], ["Al", 2.06, 10.21, -4.08], ["Al", 16.32, 10.21, 2.02], ["Al", 2.04, 8.15, 2.05], ["Al", 2.03, 10.2, 0.0], ["Al", 16.29, 10.21, 6.02], ["Al", 2.05, 16.33, -6.15], ["Al", 2.05, 10.2, 4.07], ["Al", 0.01, 14.29, -6.12], ["Al", 2.06, 12.25, -6.11], ["Al", 2.05, 14.29, -8.15], ["Al", 0.02, 14.29, -2.06], ["Al", 2.05, 12.25, -2.05], ["Al", 2.05, 14.28, -4.09], ["Al", 0.01, 14.28, 2.03], ["Al", 2.04, 12.24, 2.03], ["Al", 2.05, 14.28, -0.01], ["Al", 0.01, 2.05, -2.04], ["Al", 2.05, 12.26, 6.11], ["Al", 2.05, 14.28, 4.07], ["Al", 0.03, 18.36, -1.98], ["Al", 2.05, 16.33, -2.04], ["Al", 2.15, 18.38, -4.05], ["Al", 0.03, 6.13, -6.14], ["Al", 2.05, 16.33, 2.03], ["Al", 2.06, 6.13, -8.17], ["Al", 4.08, 10.2, -10.22], ["Al", 6.12, 8.18, -10.22], ["Al", 6.13, 2.03, -0.02], ["Al", 4.09, 6.1, -2.05], ["Al", 6.12, 4.07, -2.06], ["Al", 6.06, 6.12, -4.08], ["Al", 4.07, 6.1, 2.05], ["Al", 6.12, 4.04, 2.02], ["Al", 6.11, 6.1, 0.0], ["Al", 4.08, 10.21, -6.12], ["Al", 6.12, 8.16, -6.13], ["Al", 6.12, 10.21, -8.17], ["Al", 4.09, 10.2, -2.04], ["Al", 6.12, 8.16, -2.04], ["Al", 6.13, 10.14, -4.09], ["Al", 4.06, 10.19, 2.04], ["Al", 6.1, 8.14, 1.99], ["Al", 6.11, 10.19, 0.03], ["Al", 4.08, 10.22, 6.1], ["Al", 6.12, 16.43, -6.03], ["Al", 6.1, 10.27, 4.04], ["Al", 4.08, 14.27, -6.12], ["Al", 6.13, 12.22, -6.16], ["Al", 6.11, 14.16, -8.22], ["Al", 4.09, 14.3, -2.03], ["Al", 6.14, 12.2, -1.91], ["Al", 6.14, 14.4, -4.13], ["Al", 4.08, 14.29, 2.03], ["Al", 6.07, 12.27, 2.03], ["Al", 6.13, 14.3, 0.0], ["Al", 4.1, 2.03, -2.06], ["Al", 6.13, 12.25, 6.11], ["Al", 6.13, 14.29, 4.07], ["Al", 4.1, 18.38, -2.03], ["Al", 6.13, 16.33, -2.04], ["Al", 6.07, 18.4, -4.05], ["Al", 4.08, 6.13, -6.14], ["Al", 6.12, 4.09, -6.14], ["Al", 6.11, 6.13, -8.19], ["Al", 8.16, 10.21, -10.22], ["Al", 10.16, 8.16, -10.21], ["Al", 10.2, 2.04, -0.01], ["Al", 8.12, 6.12, -2.0], ["Al", 10.19, 4.09, -2.06], ["Al", 10.25, 6.13, -4.08], ["Al", 8.13, 6.12, 2.05], ["Al", 10.18, 4.1, 2.05], ["Al", 10.09, 6.11, 0.02], ["Al", 8.17, 10.21, -6.12], ["Al", 10.22, 8.17, -6.15], ["Al", 10.2, 10.21, -8.17], ["Al", 8.16, 10.2, -2.04], ["Al", 10.19, 8.15, -2.05], ["Al", 10.2, 10.21, -4.09], ["Al", 8.11, 10.09, 2.05], ["Al", 10.2, 8.15, 2.06], ["Al", 10.21, 10.2, -0.01], ["Al", 8.13, 10.23, 6.01], ["Al", 10.22, 16.34, -6.15], ["Al", 10.22, 10.19, 4.08], ["Al", 8.17, 14.28, -6.11], ["Al", 10.19, 12.25, -6.11], ["Al", 10.19, 14.3, -8.16], ["Al", 8.17, 14.3, -2.03], ["Al", 10.2, 12.25, -2.05], ["Al", 10.2, 14.29, -4.08], ["Al", 8.16, 14.35, 2.03], ["Al", 10.32, 12.31, 2.03], ["Al", 10.21, 14.3, -0.01], ["Al", 8.17, 2.04, -2.07], ["Al", 10.23, 12.27, 6.11], ["Al", 10.21, 14.31, 4.07], ["Al", 8.15, 18.38, -1.99], ["Al", 10.21, 16.34, -2.05], ["Al", 10.33, 18.39, -4.05], ["Al", 8.14, 6.13, -6.25], ["Al", 10.23, 16.34, 2.02], ["Al", 10.23, 6.14, -8.2], ["Al", 12.2, 10.33, -10.22], ["Al", 14.42, 8.13, -10.21], ["Al", 14.3, 2.06, 0.0], ["Al", 12.25, 6.11, -2.06], ["Al", 14.29, 4.08, -2.05], ["Al", 14.39, 6.11, -4.11], ["Al", 12.24, 6.11, 2.13], ["Al", 14.29, 4.08, 2.05], ["Al", 14.23, 6.09, -0.04], ["Al", 12.25, 10.21, -6.12], ["Al", 14.3, 8.16, -6.13], ["Al", 14.31, 10.22, -8.17], ["Al", 12.21, 10.22, -2.05], ["Al", 14.17, 8.21, -2.05], ["Al", 14.28, 10.22, -4.08], ["Al", 12.23, 10.2, 2.02], ["Al", 14.28, 8.11, 1.94], ["Al", 14.28, 10.22, -0.02], ["Al", 12.25, 10.22, 6.12], ["Al", 14.29, 16.32, -6.08], ["Al", 14.27, 10.32, 4.09], ["Al", 12.23, 14.29, -6.13], ["Al", 14.29, 12.25, -6.12], ["Al", 14.28, 14.23, -8.14], ["Al", 12.25, 14.29, -2.06], ["Al", 14.28, 12.24, -2.05], ["Al", 14.3, 14.29, -4.09], ["Al", 12.28, 14.31, 2.03], ["Al", 14.29, 12.25, 2.01], ["Al", 14.3, 14.29, -0.02], ["Al", 12.25, 2.04, -2.05], ["Al", 14.28, 12.28, 6.14], ["Al", 14.29, 14.29, 4.08], ["Al", 12.27, 18.32, -2.03], ["Al", 14.31, 16.33, -2.05], ["Al", 14.24, 18.38, -4.08], ["Al", 12.25, 6.14, -6.23], ["Al", 14.3, 16.34, 2.03], ["Al", 14.32, 6.13, -8.18], ["Sc", 0.02, 20.38, -4.1], ["Sc", 0.01, 4.06, -4.11], ["Sc", 0.01, 4.12, 0.01], ["Sc", 0.02, 8.18, -8.16], ["Sc", 16.32, 8.17, -4.04], ["Sc", 16.32, 8.11, -0.04], ["Sc", 16.27, 8.17, 4.08], ["Sc", 0.01, 12.24, -8.16], ["Sc", 0.0, 12.25, -4.09], ["Sc", 16.32, 12.25, -0.01], ["Sc", 0.0, 12.25, 4.08], ["Sc", 0.02, 16.38, -4.1], ["Sc", 0.02, 16.32, 0.0], ["Sc", 4.08, 0.01, -0.01], ["Sc", 4.08, 4.07, -4.1], ["Sc", 4.09, 4.06, 0.0], ["Sc", 4.08, 8.17, -8.17], ["Sc", 4.08, 8.16, -4.09], ["Sc", 4.08, 8.15, 0.0], ["Sc", 4.13, 8.15, 4.09], ["Sc", 4.07, 12.24, -8.17], ["Sc", 4.14, 12.25, -4.06], ["Sc", 4.07, 12.24, -0.01], ["Sc", 4.07, 12.25, 4.07], ["Sc", 4.08, 16.33, -4.09], ["Sc", 4.09, 16.33, 0.0], ["Sc", 8.18, 20.38, -4.11], ["Sc", 8.17, 4.13, -4.11], ["Sc", 8.16, 4.07, -0.01], ["Sc", 8.16, 8.18, -8.17], ["Sc", 8.17, 8.12, -4.1], ["Sc", 8.16, 8.17, 0.0], ["Sc", 8.1, 8.15, 4.11], ["Sc", 8.17, 12.24, -8.17], ["Sc", 8.11, 12.25, -4.07], ["Sc", 8.18, 12.24, 0.05], ["Sc", 8.18, 12.25, 4.02], ["Sc", 8.19, 16.39, -4.1], ["Sc", 8.17, 16.34, -0.01], ["Sc", 12.26, 8.2, -12.21], ["Sc", 12.26, 4.11, -4.1], ["Sc", 12.22, 4.1, -0.01], ["Sc", 12.27, 8.19, -8.23], ["Sc", 12.25, 8.14, -4.1], ["Sc", 12.23, 8.13, 0.0], ["Sc", 12.29, 8.18, 4.08], ["Sc", 12.24, 12.23, -8.16], ["Sc", 12.25, 12.25, -4.09], ["Sc", 12.24, 12.26, -0.02], ["Sc", 12.25, 12.25, 4.07], ["Sc", 12.24, 16.32, -4.09], ["Sc", 12.26, 16.32, -0.01]]}, "notes_on_the_results": {"doubts": ["In r²SCAN, PBEsol and LDA a higher range of η moves the value by over 20%."]}, "run_times": ["relaxations with the learned potential PET-MAD, and not DFT, 5 runs (57 to 220 atoms): 18 to 53 s each on 4 vCPUs (AMD EPYC).", "PBEsol relaxation, in VASP, 4 runs (208 to 220 atoms): 578 to 3,247 s each on 32 vCPUs (AMD EPYC).", "r²SCAN single point with optical matrix elements, in VASP, 6 runs (208 to 220 atoms): 1,644 to 2,888 s each on 32 vCPUs (AMD EPYC).", "PBEsol single point with optical matrix elements, in VASP, 6 runs (208 to 220 atoms): 1,015 to 2,054 s each on 32 vCPUs (AMD EPYC, Intel Xeon).", "LDA single point with optical matrix elements, in VASP, 6 runs (208 to 220 atoms): 1,323 to 1,846 s each on 32 vCPUs (AMD EPYC, Intel Xeon)."]}